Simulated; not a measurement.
{"formula": "Ag3CuO2", "space_group": "R-3m", "property": "effective masses", "method": {"name": "r²SCAN without spin–orbit coupling or phonons, as the bare bands' conductivity masses, averaged over each edge's carriers at 300 K", "program": "The DFT code and BoltzTraP2 26.3.1"}, "notes": ["A carrier's mass is the harmonic mean over directions.", "The distance to the next band is the least at one k-point, among the states within 0.1 eV of the edge.", "The remaining notes are on the crystal's structure and ground state.", "r²SCAN binds monovalent Cu in oxides too weakly against divalent Cu and the metal, by about 0.1 eV for each Cu atom in our test against measurement. So it makes Cu₂O unstable against CuO and Cu, though the real one is stable.", "r²SCAN puts Cu's and Ag's filled d levels too high, so such a compound's gap is typically 0.8 to 1.5 eV too narrow, and can close."], "caution": "Some of these results are doubtful; see the notes after them.", "values": {"electron_mass_mₑ": 1.0, "electron_masses_by_direction_mₑ": {"in the ab plane": 1.1, "along c": 0.95}, "electron_density_of_states_mass_mₑ": 1.2, "effective_density_of_conduction_states_at_300_K_per_cm3": 3.3e+19, "conduction_bottom_at": "Γ", "distance_to_the_next_conduction_band_eV": 1.88, "hole_mass_mₑ": 0.67, "hole_masses_by_direction_mₑ": {"in the ab plane": 1.2, "along c": 0.36}, "hole_density_of_states_mass_mₑ": 1.5, "effective_density_of_valence_states_at_300_K_per_cm3": 4.7e+19, "valence_top_at": "Γ", "distance_to_the_next_valence_band_eV": 0.0}, "structure": {"cell": {"a": 6.984, "c": 7.057}, "sites": [["Ag", "9d", 0.5, 0, 0.5], ["Cu", "3b", 0, 0, 0.5], ["O", "6c", 0, 0, 0.2455]], "relaxed_in": "r²SCAN", "starting_structure": "a calculated one from the Open Quantum Materials Database"}, "ground_state": {"method": "r²SCAN", "program": "dft", "energy_above_hull_meV_per_atom": 84, "magnetic_order": "none"}, "notes_on_the_results": {"notes": ["Two bands meet at the valence top, to within 5 meV.", "The gap of these bands, 0.33 eV, is well under HSE06's with spin–orbit coupling, 1.24, so their edges may be other states than the real ones, or have other shapes."], "on_the_method": {"known_error": "These bands' gap is far from HSE06's, which our tests don't cover, and a light band's mass can then be off by a factor of two or more."}}, "run_times": {"this_property": ["r²SCAN single point with band energies, 6 runs (6 atoms, 250 k-points): from 11 s (bands at 72 k-points) to 16 s (bands at 320 k-points) on 4 vCPUs (AMD EPYC), summing to 76 s.", "BoltzTraP2, band interpolation and Boltzmann transport (6 atoms, 3 bands, 584 irreducible k-points): 33 s on 4 vCPUs (AMD EPYC).", "Together these used 7.3 vCPU-minutes."]}}